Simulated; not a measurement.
{"formula": "Cs2SnBr4Cl2", "space_group": "C2/m", "property": "Bader charges", "method": {"name": "r²SCAN+rVV10, with Bader's analysis of the density", "program": "our DFT code", "known_error": "In our tests on over 100 crystals, our DFT code's and VASP's mean charges of an element differed by 0.01 e in the median, and by about 0.3 e at most, in perchlorates, where our DFT code's match a calculation with all the electrons."}, "notes": ["A Bader charge is not an oxidation state: in a salt it's usually smaller, and in an alloy it also counts how the atoms share the space.", "Our own script averages the atoms' charges, and gives any maximum of the density on a bond between two like atoms of a non-metal or metalloid to those atoms.", "The values leave out spin–orbit coupling.", "The remaining notes are on the crystal's structure and ground state.", "The gap of a halide in r²SCAN+rVV10 is typically 25 to 35% too narrow, by our tests."], "structure": {"cell": {"a": 12.848, "b": 7.478, "c": 6.229, "beta": 89.28}, "sites": [["Cs", "4i", 0.3309, 0, 0.2573], ["Sn", "2a", 0, 0, 0], ["Br", "8j", 0.0838, 0.2497, 0.2353], ["Cl", "4i", 0.1591, 0, 0.7744]], "relaxed_in": "r²SCAN+rVV10", "starting_structure": "a calculated one from the Alexandria database"}, "values": {"mean_charges_e": {"Cs": 0.87, "Sn": 1.92, "Br": -0.59, "Cl": -0.65}, "mean_basin_volumes_Å3": {"Cs": 37.4, "Sn": 13.8, "Br": 36.6, "Cl": 32.1}}, "ground_state": {"method": "r²SCAN+rVV10", "program": "our DFT code", "energy_above_hull_meV_per_atom": 35, "magnetic_order": "none"}, "run_times": {"this_property": ["Our DFT code, r²SCAN+rVV10 single point with Bader charges (9 atoms, 120 k-points): 39 s on 4 vCPUs (Intel Xeon)."]}}